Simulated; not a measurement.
{"series": "Si–Si + a free H atom → Si• + H–Si, or a bridge of H, at the vacancy that O149 leaves in a stack of orthorhombic HfO₂(100) on amorphous SiO₂, and in stacks of the same bonding, by the share of Zr among Hf and Zr", "what_changes": "the share of Zr among Hf and Zr", "about": "These values are gathered from the members' own records, and the series may have further members that aren't given here. A pair of members is compared in the methods that have both. The methods disagree on it if two put it in opposite orders, each by more than any stated margin, and it's otherwise too close to tell if one is within that margin. Signs are counted likewise. A percentage is null where the mean size is within the margin. Agreement between methods doesn't show that they're right.", "quantities": [{"quantity": "the barrier from the start, in eV", "methods_and_checks": ["Plane-wave PAW DFT, with waves that fade out about a cutoff of 510 eV and end at 561, the one k-point (¼, ¼, ¼) and 0.01 eV of Gaussian smearing. A learned potential proposed each route, and r²SCAN and HSE06 each relaxed its ends and its elastic band, unless a member's note says otherwise. The other hybrids are single points on HSE06's path, and the other functionals on r²SCAN's. Each member has its own lowest route, so the partner atoms can differ, as well as what the series changes. A route has a start and an end. Each is this route's own local minimum, with the reactants or the products side by side, and their lowest form can lie well under it. A site alone was relaxed once from the clean stack's structure, with no search for lower forms. Against 10 measured activation energies of H₂'s reaction with dangling bonds and of the H's loss, with zero-point terms, HSE06 was 0.35 eV off on average (16% of their size). That missed our marks, but beat predicting no change between like cases. The others' mean misses were: HISS 0.36 eV (17%), r²SCAN 0.39 eV (18%). At the Si and Ge of a channel, its barriers counted from H₂ in the gas were on average 0.33 eV too low (21%), and its energies to free an H atom 0.48 eV too high (18%). Some of the measured barriers count from H₂ dissolved in the oxide, which could move that first error by 0.1 eV (6%) either way. Those are all in Si, SiGe, SiC or SiO₂, and no other material's, passivant's or step's energy was checked."], "members": [{"member": "0%: a vacancy of O, with orthorhombic HfO₂", "note": "In HSE06 and r²SCAN the program warned that an end may lie above its minimum, which would make the barrier from it too low. In HSE06 and r²SCAN an atom over 5 Å away moves by over 0.4 Å between the ends, so the energies may include a change in the stack itself. In HSE06 the path from the start has to climb at least 0.29 eV out of a well past the top, which is more than its barrier. So no rate is given that way. In HSE06 the path passes a well of at least 0.29 eV, so it is more than one step, and only one of its tops was climbed. In HSE06 the path dips at least 0.07 eV under its end on that side of the top, so the barrier from that dip is higher. In r²SCAN the start lies under 0.03 eV below the top, and so is hardly a minimum.", "HSE06": 0.05, "HISS": 0.06, "LC-ωPBE": 0.06, "r²SCAN": 0.0, "r²SCAN+rVV10": 0.0, "RPBE": 0.04}, {"member": "50%: a vacancy of O, with orthorhombic Hf₀.₅Zr₀.₅O₂", "note": "In HSE06 and r²SCAN an atom over 5 Å away moves by over 0.4 Å between the ends, so the energies may include a change in the stack itself. In r²SCAN the start lies under 0.03 eV below the top, and so is hardly a minimum.", "HSE06": 0.05, "HISS": 0.05, "LC-ωPBE": 0.05, "r²SCAN": 0.0, "r²SCAN+rVV10": 0.0, "RPBE": 0.02}], "agreement": {"margin": 0.05, "all methods": {"on_each_member's_sign": {"agree": 0, "disagree": 0, "too_close_to_tell": 2}, "on_each_pair's_order": {"agree": 0, "disagree": 0, "too_close_to_tell": 1}}, "HISS against HSE06": {"on_each_member's_sign": {"agree": 0, "disagree": 0, "too_close_to_tell": 2}, "on_each_pair's_order": {"agree": 0, "disagree": 0, "too_close_to_tell": 1}, "mean_difference": 0.005, "mean_absolute_difference_as_percent_of_the_mean_size": null, "mean_absolute_difference_in_changes_between_members_as_percent_of_their_mean_size": null}, "LC-ωPBE against HSE06": {"on_each_member's_sign": {"agree": 0, "disagree": 0, "too_close_to_tell": 2}, "on_each_pair's_order": {"agree": 0, "disagree": 0, "too_close_to_tell": 1}, "mean_difference": 0.005, "mean_absolute_difference_as_percent_of_the_mean_size": null, "mean_absolute_difference_in_changes_between_members_as_percent_of_their_mean_size": null}, "r²SCAN against HSE06": {"on_each_member's_sign": {"agree": 0, "disagree": 0, "too_close_to_tell": 2}, "on_each_pair's_order": {"agree": 0, "disagree": 0, "too_close_to_tell": 1}, "mean_difference": -0.05, "mean_absolute_difference_as_percent_of_the_mean_size": null, "mean_absolute_difference_in_changes_between_members_as_percent_of_their_mean_size": null}, "r²SCAN+rVV10 against HSE06": {"on_each_member's_sign": {"agree": 0, "disagree": 0, "too_close_to_tell": 2}, "on_each_pair's_order": {"agree": 0, "disagree": 0, "too_close_to_tell": 1}, "mean_difference": -0.05, "mean_absolute_difference_as_percent_of_the_mean_size": null, "mean_absolute_difference_in_changes_between_members_as_percent_of_their_mean_size": null}, "RPBE against HSE06": {"on_each_member's_sign": {"agree": 0, "disagree": 0, "too_close_to_tell": 2}, "on_each_pair's_order": {"agree": 0, "disagree": 0, "too_close_to_tell": 1}, "mean_difference": -0.02, "mean_absolute_difference_as_percent_of_the_mean_size": null, "mean_absolute_difference_in_changes_between_members_as_percent_of_their_mean_size": null}}}, {"quantity": "the reverse barrier, in eV", "methods_and_checks": ["Plane-wave PAW DFT, with waves that fade out about a cutoff of 510 eV and end at 561, the one k-point (¼, ¼, ¼) and 0.01 eV of Gaussian smearing. A learned potential proposed each route, and r²SCAN and HSE06 each relaxed its ends and its elastic band, unless a member's note says otherwise. The other hybrids are single points on HSE06's path, and the other functionals on r²SCAN's. Each member has its own lowest route, so the partner atoms can differ, as well as what the series changes. A route has a start and an end. Each is this route's own local minimum, with the reactants or the products side by side, and their lowest form can lie well under it. A site alone was relaxed once from the clean stack's structure, with no search for lower forms. Against 10 measured activation energies of H₂'s reaction with dangling bonds and of the H's loss, with zero-point terms, HSE06 was 0.35 eV off on average (16% of their size). That missed our marks, but beat predicting no change between like cases. The others' mean misses were: HISS 0.36 eV (17%), r²SCAN 0.39 eV (18%). At the Si and Ge of a channel, its barriers counted from H₂ in the gas were on average 0.33 eV too low (21%), and its energies to free an H atom 0.48 eV too high (18%). Some of the measured barriers count from H₂ dissolved in the oxide, which could move that first error by 0.1 eV (6%) either way. Those are all in Si, SiGe, SiC or SiO₂, and no other material's, passivant's or step's energy was checked."], "members": [{"member": "0%: a vacancy of O, with orthorhombic HfO₂", "note": "In HSE06 and r²SCAN the program warned that an end may lie above its minimum, which would make the barrier from it too low. In HSE06 and r²SCAN an atom over 5 Å away moves by over 0.4 Å between the ends, so the energies may include a change in the stack itself. In HSE06 the path from the start has to climb at least 0.29 eV out of a well past the top, which is more than its barrier. So no rate is given that way. In HSE06 the path passes a well of at least 0.29 eV, so it is more than one step, and only one of its tops was climbed. In HSE06 the path dips at least 0.07 eV under its end on that side of the top, so the barrier from that dip is higher. In r²SCAN the start lies under 0.03 eV below the top, and so is hardly a minimum.", "HSE06": 1.32, "HISS": 1.32, "LC-ωPBE": 1.31, "r²SCAN": 1.44, "r²SCAN+rVV10": 1.45, "RPBE": 1.41}, {"member": "50%: a vacancy of O, with orthorhombic Hf₀.₅Zr₀.₅O₂", "note": "In HSE06 and r²SCAN an atom over 5 Å away moves by over 0.4 Å between the ends, so the energies may include a change in the stack itself. In r²SCAN the start lies under 0.03 eV below the top, and so is hardly a minimum.", "HSE06": 1.41, "HISS": 1.41, "LC-ωPBE": 1.41, "r²SCAN": 1.54, "r²SCAN+rVV10": 1.53, "RPBE": 1.52}], "agreement": {"margin": 0.05, "all methods": {"on_each_member's_sign": {"agree": 2, "disagree": 0}, "on_each_pair's_order": {"agree": 1, "disagree": 0}}, "HISS against HSE06": {"on_each_member's_sign": {"agree": 2, "disagree": 0}, "on_each_pair's_order": {"agree": 1, "disagree": 0}, "mean_difference": 0.0, "mean_absolute_difference_as_percent_of_the_mean_size": 0.0, "mean_absolute_difference_in_changes_between_members_as_percent_of_their_mean_size": 0.0}, "LC-ωPBE against HSE06": {"on_each_member's_sign": {"agree": 2, "disagree": 0}, "on_each_pair's_order": {"agree": 1, "disagree": 0}, "mean_difference": -0.005, "mean_absolute_difference_as_percent_of_the_mean_size": 0.4, "mean_absolute_difference_in_changes_between_members_as_percent_of_their_mean_size": 11.1}, "r²SCAN against HSE06": {"on_each_member's_sign": {"agree": 2, "disagree": 0}, "on_each_pair's_order": {"agree": 1, "disagree": 0}, "mean_difference": 0.125, "mean_absolute_difference_as_percent_of_the_mean_size": 9.2, "mean_absolute_difference_in_changes_between_members_as_percent_of_their_mean_size": 11.1}, "r²SCAN+rVV10 against HSE06": {"on_each_member's_sign": {"agree": 2, "disagree": 0}, "on_each_pair's_order": {"agree": 1, "disagree": 0}, "mean_difference": 0.125, "mean_absolute_difference_as_percent_of_the_mean_size": 9.2, "mean_absolute_difference_in_changes_between_members_as_percent_of_their_mean_size": 11.1}, "RPBE against HSE06": {"on_each_member's_sign": {"agree": 2, "disagree": 0}, "on_each_pair's_order": {"agree": 1, "disagree": 0}, "mean_difference": 0.1, "mean_absolute_difference_as_percent_of_the_mean_size": 7.3, "mean_absolute_difference_in_changes_between_members_as_percent_of_their_mean_size": 22.2}}}, {"quantity": "the reaction energy, in eV", "methods_and_checks": ["Plane-wave PAW DFT, with waves that fade out about a cutoff of 510 eV and end at 561, the one k-point (¼, ¼, ¼) and 0.01 eV of Gaussian smearing. A learned potential proposed each route, and r²SCAN and HSE06 each relaxed its ends and its elastic band, unless a member's note says otherwise. The other hybrids are single points on HSE06's path, and the other functionals on r²SCAN's. Each member has its own lowest route, so the partner atoms can differ, as well as what the series changes. A route has a start and an end. Each is this route's own local minimum, with the reactants or the products side by side, and their lowest form can lie well under it. A site alone was relaxed once from the clean stack's structure, with no search for lower forms. Against 10 measured activation energies of H₂'s reaction with dangling bonds and of the H's loss, with zero-point terms, HSE06 was 0.35 eV off on average (16% of their size). That missed our marks, but beat predicting no change between like cases. The others' mean misses were: HISS 0.36 eV (17%), r²SCAN 0.39 eV (18%). At the Si and Ge of a channel, its barriers counted from H₂ in the gas were on average 0.33 eV too low (21%), and its energies to free an H atom 0.48 eV too high (18%). Some of the measured barriers count from H₂ dissolved in the oxide, which could move that first error by 0.1 eV (6%) either way. Those are all in Si, SiGe, SiC or SiO₂, and no other material's, passivant's or step's energy was checked."], "members": [{"member": "0%: a vacancy of O, with orthorhombic HfO₂", "note": "In HSE06 and r²SCAN the program warned that an end may lie above its minimum, which would make the barrier from it too low. In HSE06 and r²SCAN an atom over 5 Å away moves by over 0.4 Å between the ends, so the energies may include a change in the stack itself. In HSE06 the path from the start has to climb at least 0.29 eV out of a well past the top, which is more than its barrier. So no rate is given that way. In HSE06 the path passes a well of at least 0.29 eV, so it is more than one step, and only one of its tops was climbed. In HSE06 the path dips at least 0.07 eV under its end on that side of the top, so the barrier from that dip is higher. In r²SCAN the start lies under 0.03 eV below the top, and so is hardly a minimum.", "HSE06": -1.27, "HISS": -1.27, "LC-ωPBE": -1.25, "r²SCAN": -1.44, "r²SCAN+rVV10": -1.44, "RPBE": -1.37}, {"member": "50%: a vacancy of O, with orthorhombic Hf₀.₅Zr₀.₅O₂", "note": "In HSE06 and r²SCAN an atom over 5 Å away moves by over 0.4 Å between the ends, so the energies may include a change in the stack itself. In r²SCAN the start lies under 0.03 eV below the top, and so is hardly a minimum.", "HSE06": -1.36, "HISS": -1.36, "LC-ωPBE": -1.35, "r²SCAN": -1.53, "r²SCAN+rVV10": -1.53, "RPBE": -1.49}], "agreement": {"margin": 0.05, "all methods": {"on_each_member's_sign": {"agree": 2, "disagree": 0}, "on_each_pair's_order": {"agree": 1, "disagree": 0}}, "HISS against HSE06": {"on_each_member's_sign": {"agree": 2, "disagree": 0}, "on_each_pair's_order": {"agree": 1, "disagree": 0}, "mean_difference": 0.0, "mean_absolute_difference_as_percent_of_the_mean_size": 0.0, "mean_absolute_difference_in_changes_between_members_as_percent_of_their_mean_size": 0.0}, "LC-ωPBE against HSE06": {"on_each_member's_sign": {"agree": 2, "disagree": 0}, "on_each_pair's_order": {"agree": 1, "disagree": 0}, "mean_difference": 0.015, "mean_absolute_difference_as_percent_of_the_mean_size": 1.1, "mean_absolute_difference_in_changes_between_members_as_percent_of_their_mean_size": 11.1}, "r²SCAN against HSE06": {"on_each_member's_sign": {"agree": 2, "disagree": 0}, "on_each_pair's_order": {"agree": 1, "disagree": 0}, "mean_difference": -0.17, "mean_absolute_difference_as_percent_of_the_mean_size": 12.9, "mean_absolute_difference_in_changes_between_members_as_percent_of_their_mean_size": 0.0}, "r²SCAN+rVV10 against HSE06": {"on_each_member's_sign": {"agree": 2, "disagree": 0}, "on_each_pair's_order": {"agree": 1, "disagree": 0}, "mean_difference": -0.17, "mean_absolute_difference_as_percent_of_the_mean_size": 12.9, "mean_absolute_difference_in_changes_between_members_as_percent_of_their_mean_size": 0.0}, "RPBE against HSE06": {"on_each_member's_sign": {"agree": 2, "disagree": 0}, "on_each_pair's_order": {"agree": 1, "disagree": 0}, "mean_difference": -0.115, "mean_absolute_difference_as_percent_of_the_mean_size": 8.7, "mean_absolute_difference_in_changes_between_members_as_percent_of_their_mean_size": 33.3}}}, {"quantity": "the top's height over the separated reactants, with the site neutral, any molecule in the gas and any carrier at the band edge of the material that each member names, in eV", "methods_and_checks": ["Plane-wave PAW DFT, with waves that fade out about a cutoff of 510 eV and end at 561, the one k-point (¼, ¼, ¼) and 0.01 eV of Gaussian smearing. A learned potential proposed each route, and r²SCAN and HSE06 each relaxed its ends and its elastic band, unless a member's note says otherwise. The other hybrids are single points on HSE06's path, and the other functionals on r²SCAN's. Each member has its own lowest route, so the partner atoms can differ, as well as what the series changes. A route has a start and an end. Each is this route's own local minimum, with the reactants or the products side by side, and their lowest form can lie well under it. A site alone was relaxed once from the clean stack's structure, with no search for lower forms. Against 10 measured activation energies of H₂'s reaction with dangling bonds and of the H's loss, with zero-point terms, HSE06 was 0.35 eV off on average (16% of their size). That missed our marks, but beat predicting no change between like cases. The others' mean misses were: HISS 0.36 eV (17%), r²SCAN 0.39 eV (18%). At the Si and Ge of a channel, its barriers counted from H₂ in the gas were on average 0.33 eV too low (21%), and its energies to free an H atom 0.48 eV too high (18%). Some of the measured barriers count from H₂ dissolved in the oxide, which could move that first error by 0.1 eV (6%) either way. Those are all in Si, SiGe, SiC or SiO₂, and no other material's, passivant's or step's energy was checked."], "members": [{"member": "0%: a vacancy of O, with orthorhombic HfO₂", "note": "In HSE06 and r²SCAN the program warned that an end may lie above its minimum, which would make the barrier from it too low. In HSE06 and r²SCAN an atom over 5 Å away moves by over 0.4 Å between the ends, so the energies may include a change in the stack itself. In HSE06 the path from the start has to climb at least 0.29 eV out of a well past the top, which is more than its barrier. So no rate is given that way. In HSE06 the path passes a well of at least 0.29 eV, so it is more than one step, and only one of its tops was climbed. In HSE06 the path dips at least 0.07 eV under its end on that side of the top, so the barrier from that dip is higher. In r²SCAN the start lies under 0.03 eV below the top, and so is hardly a minimum.", "HSE06": 0.09, "HISS": 0.09, "LC-ωPBE": 0.11, "r²SCAN": -0.06, "r²SCAN+rVV10": -0.14, "RPBE": 0.18}, {"member": "50%: a vacancy of O, with orthorhombic Hf₀.₅Zr₀.₅O₂", "note": "In HSE06 and r²SCAN an atom over 5 Å away moves by over 0.4 Å between the ends, so the energies may include a change in the stack itself. In r²SCAN the start lies under 0.03 eV below the top, and so is hardly a minimum.", "HSE06": 0.08, "HISS": 0.08, "LC-ωPBE": 0.1, "r²SCAN": -0.07, "r²SCAN+rVV10": -0.14, "RPBE": 0.16}], "agreement": {"margin": 0.05, "all methods": {"on_each_member's_sign": {"agree": 0, "disagree": 2}, "on_each_pair's_order": {"agree": 0, "disagree": 0, "too_close_to_tell": 1}}, "HISS against HSE06": {"on_each_member's_sign": {"agree": 2, "disagree": 0}, "on_each_pair's_order": {"agree": 0, "disagree": 0, "too_close_to_tell": 1}, "mean_difference": 0.0, "mean_absolute_difference_as_percent_of_the_mean_size": 0.0, "mean_absolute_difference_in_changes_between_members_as_percent_of_their_mean_size": null}, "LC-ωPBE against HSE06": {"on_each_member's_sign": {"agree": 2, "disagree": 0}, "on_each_pair's_order": {"agree": 0, "disagree": 0, "too_close_to_tell": 1}, "mean_difference": 0.02, "mean_absolute_difference_as_percent_of_the_mean_size": 23.5, "mean_absolute_difference_in_changes_between_members_as_percent_of_their_mean_size": null}, "r²SCAN against HSE06": {"on_each_member's_sign": {"agree": 0, "disagree": 2}, "on_each_pair's_order": {"agree": 0, "disagree": 0, "too_close_to_tell": 1}, "mean_difference": -0.15, "mean_absolute_difference_as_percent_of_the_mean_size": 176.5, "mean_absolute_difference_in_changes_between_members_as_percent_of_their_mean_size": null}, "r²SCAN+rVV10 against HSE06": {"on_each_member's_sign": {"agree": 0, "disagree": 2}, "on_each_pair's_order": {"agree": 0, "disagree": 0, "too_close_to_tell": 1}, "mean_difference": -0.225, "mean_absolute_difference_as_percent_of_the_mean_size": 264.7, "mean_absolute_difference_in_changes_between_members_as_percent_of_their_mean_size": null}, "RPBE against HSE06": {"on_each_member's_sign": {"agree": 2, "disagree": 0}, "on_each_pair's_order": {"agree": 0, "disagree": 0, "too_close_to_tell": 1}, "mean_difference": 0.085, "mean_absolute_difference_as_percent_of_the_mean_size": 100.0, "mean_absolute_difference_in_changes_between_members_as_percent_of_their_mean_size": null}}}]}